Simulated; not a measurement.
{"formula": "TiCuIn", "space_group": "P6_3/mmc", "property": "optical response and colour of a metal", "method": {"name": "r²SCAN", "program": "dft", "known_error": "In our tests on 21 metals, its reflectance near 633 nm missed the measured one by 4 percentage points in the median, but by 19 to 28 in copper, TiN and AuAl₂, and in an earlier test by 38 in VN."}, "notes": ["The spectrum is that of independent particles, without local fields or spin–orbit coupling. The free electrons' damping isn't calculated, but taken as 0.1 eV. The transitions between bands are smeared by 0.1 eV, and their lifetimes, which would smooth peaks and dips, are left out.", "A reflectance is a flat surface's at normal incidence, and the colour is that of its mirror reflection in daylight. They and ε are means over polarisations. The film is free-standing and has that mean ε, and the sunlight is AM1.5G. The sphere is far smaller than the wavelength, and a value for a range is a mean over photon energy.", "The lowest plasmon is taken as the first energy at which ε₁ rises through zero with an ε₂ under 2, or under 5 if that zero is sharp. The strongest peak of energy loss can lie far higher. Over 8 eV ε₁ often grazes zero, so the plasmon can be many eV wide, and another zero could have counted. Its energy hasn't been tested against measurement.", "The remaining notes are on the crystal's structure and ground state.", "r²SCAN can give a metal moments that are too large, or that the real one lacks, and can choose the wrong order."], "caution": "Some of these results are doubtful; see the notes after them.", "structure": {"cell": {"a": 4.439, "c": 5.863}, "sites": [["Ti", "2a", 0, 0, 0], ["Cu", "2c", "1/3", "2/3", 0.25], ["In", "2d", "1/3", "2/3", 0.75]], "relaxed_in": "r²SCAN", "starting_structure": "a calculated one from the Alexandria database"}, "values": {"unscreened_plasma_energy_of_free_electrons_eV": 3.19, "polarisation_of_plasmon_and_onset": "along c", "lowest_plasmon_eV": 13.81, "interband_onset_eV": null, "reflectance_percent": {"450 nm": 41, "550 nm": 48, "633 nm": 51, "650 nm": 51}, "permittivity_at_633_nm": {"ε1": 1.5, "ε2": 18}, "interband_ε2": {"0.5 eV": 26, "0.75 eV": 31, "1 eV": 27, "1.25 eV": 25, "1.5 eV": 24, "2 eV": 17, "3 eV": 8.5, "5 eV": 12}, "colour_CIELAB": {"L*": 75, "a*": -2, "b*": 8, "C*": 8}, "sunlight_absorbed_by_an_opaque_piece_percent": 48, "daylight_through_a_10_nm_film_percent": 28, "width_of_hyperbolic_range_eV": null, "absorption_of_a_small_sphere_in_water_um2_per_um3": {"400 to 700 nm": 17, "700 to 1350 nm": 5.2}, "mean_interband_ε2_from_800_to_2500_nm": 27}, "ground_state": {"method": "r²SCAN", "program": "dft", "energy_above_hull_meV_per_atom": 58, "magnetic_order": "antiferromagnetic"}, "notes_on_the_results": {"notes": ["The free electrons' plasma energy is 3.19 eV (2.4 across c and 4.4 along c). The plasmon is given for light polarised along c, where the crystal conducts best. That polarisation's ε₁ first rises through zero at 2.62 eV, but with an ε₂ of 8.9 that is too damped to count as a plasmon. The lowest zero that is sharp, or has little loss, is the plasmon at 13.81 eV.", "Up to 8 eV, the mean ε₂ of the transitions between bands has local peaks of 32 at 0.8 eV and 20 at 4.4 eV. For light polarised along c, the ε₂ of the transitions between bands is already over 1 at 0.3 eV, the lowest energy that is looked at, so no onset is given. A clear window, in which it stays under 1 just above the plasmon, is looked for only where the plasmon lies under 5 eV.", "At 633 nm, by axis, ε is 3.1 + 18i across c and −1.5 + 16i along c. Depending on the polarisation, the reflectance runs from 47 to 52%, a contrast of 5 points.", "Between 0.5 and 5 eV, a small sphere of it in water absorbs with its most prominent peak at 2.84 eV, where its cross-section for each volume is 24 μm² per μm³ and ε is 1.6 + 6.7i for the polarisation that absorbs most. By 5 eV that cross-section has risen further, to 42. The sphere's plasmon needs ε₁ near −3.5 and a small ε₂.", "From 0.3 eV, the lowest energy that is looked at, to 2.62 eV, ε₁ is negative for one polarisation and positive for another, and that is the widest of several such stretches. But to count as hyperbolic it has to be larger in size than ε₂ in both, and no such range is 0.05 eV wide. Within that stretch it comes nearest at 0.63 eV, where ε is 20 + 29i across c and −23 + 32i along c.", "r²SCAN puts the filled d bands of Cu too high, so any transitions from them begin too low, in a true metal by some tenths of an eV. These are the figures of the magnetic order that is given, and can change much with that order. The plasma energy and colour can be far off if the moments are false. Its magnetic order, with its orbitals, has less symmetry than the structure, and so adds to any difference between polarisations. Domains, or warmth, would average that part out.", "The order of its spins splits polarisations that the structure makes alike, so its contrast between polarisations and any hyperbolic range may owe something to that order, and aren't given as values.", "The remaining notes are on the crystal's structure and ground state.", "Another structure of this formula, one from OQMD in space group Cmcm, lies 15 meV per atom below the crystal."]}, "run_times": {"this_property": ["r²SCAN single point with independent-particle optics (12 atoms, 648 k-points, 170 bands, k·p interpolation between the k-points, spin-polarised): 2.9 min on 16 vCPUs (Intel Xeon)."]}}